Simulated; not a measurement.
{"formula": "La3Co4Sn4", "space_group": "C2/m", "property": "Mössbauer parameters", "of": {"nucleus": "119Sn"}, "method": {"name": "r²SCAN", "program": "dft", "known_error": "In our tests its isomer shifts missed 27 measured ones by 0.12 mm/s on average, and its splittings were typically a quarter off, and too large for tin(II)."}, "notes": ["The parameters are for atoms at rest. Velocities are for the γ ray of 23.87 keV. The splitting has the sign of eQVzz, for the excited level's tabulated quadrupole moment Q of −132 mb (Stone, IAEA, INDC(NDS)-0833, 2021). A site's number counts its element's sites in the structure's order.", "The hyperfine field rests on the calculated magnetic order, leaves out its orbital and dipolar parts, and isn't given as a value. At Sb in Pd₂MnSb it was 15% too large (Phys. Rev. C 13, OSTI 7362589).", "The isomer shift is against CaSnO₃ or SnO₂, from the density at the nucleus by a straight line that is fitted to the measured shifts of 27 sites. How well it ranks similar crystals hasn't been tested.", "Spin–orbit coupling is left out, which can move the gradients at and beside Sn. In our tests it moved some heavy elements' by next to nothing, and Bi's in Bi₂Se₃ by over half.", "The gradients are those of the magnetic state, whose order, uneven filling of the orbitals or slight distortion can give a site a gradient or an asymmetry that the structure's symmetry forbids.", "Where the asymmetry is near 1, the signs and Vzz's axis say little.", "The remaining notes are on the crystal's structure and ground state.", "r²SCAN puts the magnetic metals Cr, Fe and Co too low in energy beside many of their compounds, so one that has been made can seem unstable, most of all where that element is among its competing phases.", "r²SCAN can give a metal moments that are too large, or that the real one lacks, and can choose the wrong order."], "values": {"sites": {"Sn1": {"isomer_shift_mm_per_s": 1.66, "quadrupole_splitting_mm_per_s": -0.47, "Vzz_1e21_V_per_m2": 5.6, "asymmetry": 0.31, "Vzz_axis": "at 55° to its shortest bond (to Co)", "contact_hyperfine_field_T": null}, "Sn2": {"isomer_shift_mm_per_s": 1.81, "quadrupole_splitting_mm_per_s": 1.32, "Vzz_1e21_V_per_m2": 13.9, "asymmetry": 0.98, "contact_hyperfine_field_T": null}}, "mean_isomer_shift_mm_per_s": 1.74}, "structure": {"cell": {"a": 25.581, "b": 4.483, "c": 4.602, "beta": 97.31}, "sites": [["La", "2a", 0, 0, 0], ["La", "4i", 0.1581, 0, 0.6841], ["Co", "4i", 0.2499, 0, 0.2749], ["Co", "4i", 0.4022, 0, 0.9478], ["Sn", "4i", 0.3008, 0, 0.8035], ["Sn", "4i", 0.4435, 0, 0.4721]], "relaxed_in": "r²SCAN", "starting_structure": "a guess, made by putting other elements into a structure that a learned potential had relaxed, and scaling its cell"}, "ground_state": {"method": "r²SCAN", "program": "dft", "energy_above_hull_meV_per_atom": 186, "magnetic_order": "antiferromagnetic"}, "notes_on_the_results": {"notes": ["At Sn1 the calculation gives a contact hyperfine field of size 1.2 T.", "At Sn2 the asymmetry is so near 1 that the quadrupole splitting and Vzz have no sign.", "At Sn2 the calculation gives a contact hyperfine field of size 1.8 T.", "By Löwdin's projections, Sn1's valence shell holds 1.41 s and 3.28 p electrons, of which the p orbital along the axis of Vzz holds 1.07 electrons, and the two across it 1.11 each on average; Sn2's valence shell holds 1.41 s and 3.19 p electrons, of which the p orbital along the axis of Vzz holds 0.91 electrons, and the two across it 1.14 each on average. These counts move charge from anions to cations, so they compare only between sites with like neighbours, and to about 0.03 electron. In our tests such counts followed large changes of a gradient, but not always those of about 10%. In a few test crystals an s electron was worth about +3.6 mm/s of shift, and a p electron −0.4.", "The remaining notes are on the crystal's structure and ground state.", "The crystal's relaxation began in space group Immm with 11 atoms in the primitive cell, and didn't keep that symmetry."]}, "run_times": {"this_property": ["r²SCAN single point with electric field gradients, 2 runs (22 atoms, spin-polarised): 2.3 min (192 k-points) and 2.8 min (400 k-points) on 16 vCPUs (AMD EPYC).", "r²SCAN single point (22 atoms, 196 k-points, spin-polarised): 2.0 min on 16 vCPUs (AMD EPYC).", "Together these used 1.9 vCPU-hours."]}}